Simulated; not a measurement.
{"formula": "C8H4KNO2", "space_group": "P2_1/c", "property": "electric field gradients and quadrupole couplings", "method": {"name": "r²SCAN+rVV10", "program": "dft", "known_error": "In our tests on 74 crystals, 83 quadrupole couplings of various elements lay typically 10% from the measured ones, and within 25% four times in five, though small ones can be far off."}, "notes": ["The gradients are for atoms at rest. Vzz is the tensor's principal value of largest size. A coupling is the size of eQVzz/h, for the isotope's tabulated quadrupole moment Q (Stone, IAEA, INDC(NDS)-0833, 2021). A site's number counts its element's sites in the structure's order.", "Our tests had no ²H, and no ¹⁴N in a molecule. Where water or a CH₃, NH₃ or NH₄ group turns, a measured coupling is an average, and can be far smaller.", "The remaining notes are on the crystal's structure and ground state.", "The gap in r²SCAN+rVV10 is typically 20 to 30% too narrow, by our tests."], "values": {"sites": {"K": {"Vzz_1e21_V_per_m2": 1.89, "asymmetry": 0.54, "isotope": "39K", "quadrupole_coupling_size_MHz": 2.76, "highest_NQR_line_MHz": 1.45}, "C1": {"Vzz_1e21_V_per_m2": 3.96, "asymmetry": 0.07}, "C2": {"Vzz_1e21_V_per_m2": 3.34, "asymmetry": 0.1}, "C3": {"Vzz_1e21_V_per_m2": 2.81, "asymmetry": 0.41}, "C4": {"Vzz_1e21_V_per_m2": 3.02, "asymmetry": 0.07}, "C5": {"Vzz_1e21_V_per_m2": 2.96, "asymmetry": 0.1}, "C6": {"Vzz_1e21_V_per_m2": 2.8, "asymmetry": 0.4}, "C7": {"Vzz_1e21_V_per_m2": 3.97, "asymmetry": 0.08}, "C8": {"Vzz_1e21_V_per_m2": 2.89, "asymmetry": 0.14}, "O1": {"Vzz_1e21_V_per_m2": -15.2, "asymmetry": 0.15, "isotope": "17O", "quadrupole_coupling_size_MHz": 9.4, "highest_NQR_line_MHz": 2.81}, "O2": {"Vzz_1e21_V_per_m2": -15.0, "asymmetry": 0.14, "isotope": "17O", "quadrupole_coupling_size_MHz": 9.26, "highest_NQR_line_MHz": 2.77}, "N": {"Vzz_1e21_V_per_m2": -5.21, "asymmetry": 0.79, "Vzz_axis": "at 54° to its shortest bond (to C)", "isotope": "14N", "quadrupole_coupling_size_MHz": 2.58, "highest_NQR_line_MHz": 2.44}, "H1": {"Vzz_1e21_V_per_m2": 2.73, "asymmetry": 0.05, "isotope": "2H", "quadrupole_coupling_size_MHz": 0.189, "highest_NQR_line_MHz": 0.144}, "H2": {"Vzz_1e21_V_per_m2": 2.87, "asymmetry": 0.06, "isotope": "2H", "quadrupole_coupling_size_MHz": 0.198, "highest_NQR_line_MHz": 0.152}, "H3": {"Vzz_1e21_V_per_m2": 2.89, "asymmetry": 0.04, "isotope": "2H", "quadrupole_coupling_size_MHz": 0.2, "highest_NQR_line_MHz": 0.152}, "H4": {"Vzz_1e21_V_per_m2": 2.9, "asymmetry": 0.06, "isotope": "2H", "quadrupole_coupling_size_MHz": 0.2, "highest_NQR_line_MHz": 0.153}}}, "structure": {"cell": {"a": 3.732, "b": 26.897, "c": 7.407, "beta": 106.25}, "sites": [["K", "4e", 0.2475, 0.03, 0.2421], ["C", "4e", 0.0819, 0.0723, 0.6488], ["C", "4e", 0.1265, 0.1555, 0.4707], ["C", "4e", 0.2139, 0.1235, 0.6224], ["C", "4e", 0.2923, 0.2026, 0.4987], ["C", "4e", 0.3759, 0.6831, 0.6771], ["C", "4e", 0.4582, 0.1368, 0.7942], ["C", "4e", 0.4786, 0.0927, 0.9203], ["C", "4e", 0.465, 0.7162, 0.8287], ["O", "4e", 0.1516, 0.5487, 0.9725], ["O", "4e", 0.3297, 0.5906, 0.4141], ["N", "4e", 0.2514, 0.0555, 0.8266], ["H", "4e", 0.0635, 0.6447, 0.1632], ["H", "4e", 0.2334, 0.2293, 0.3846], ["H", "4e", 0.1826, 0.6932, 0.5432], ["H", "4e", 0.3429, 0.753, 0.8127]], "relaxed_in": "r²SCAN+rVV10", "starting_structure": "a measured one from the Crystallography Open Database"}, "ground_state": {"method": "r²SCAN+rVV10", "program": "dft", "energy_above_hull_meV_per_atom": 187, "magnetic_order": "none"}, "notes_on_the_results": {"notes": ["By Löwdin's projections, N's p orbital along the axis of Vzz holds 1.56 electrons, and the two across it 1.25 each on average. These counts move charge from anions to cations, so they compare only between sites with like neighbours, and to about 0.03 electron. In our tests such counts followed large changes of a gradient, but not always those of about 10%.", "The remaining notes are on the crystal's structure and ground state.", "Its volume ends 5% smaller than in the measured structure from which it began. The calculation leaves out thermal and zero-point expansion."]}, "run_times": {"this_property": ["r²SCAN+rVV10 single point with electric field gradients (64 atoms, 60 k-points): 33 s on 16 vCPUs (AMD EPYC).", "r²SCAN+rVV10 single point (64 atoms, 60 k-points): 61 s on 16 vCPUs (AMD EPYC).", "Together these used 25 vCPU-minutes."]}}